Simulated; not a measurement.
{"formula": "MnNiGe", "space_group": "Pnma", "property": "magnetic moments under pressure", "method": {"name": "r²SCAN, from cells of slightly less and more volume with the shape and atoms relaxed, at 0 K", "program": "dft", "known_error": "In our tests of r²SCAN on three strongly magnetic metals, the net moment's fall with pressure was within 12% of the measured one in two of them, but three times too small in YFe₂, and in 29 crystals whose d ln m/d ln V was 1 or more, another meta-GGA found no magnetic order in half, and typically differed by a factor of two in the rest."}, "notes": ["r²SCAN can give V, Cr or Mn moments that are too large, or that the real metal lacks, and may then make it far too soft. In one test, on ten metals in which a third or more of the atoms were of those elements and had at least 1 μB, three bulk moduli were 24 to 43% below the measured ones, and the rest within 18%.", "The remaining notes are on the crystal's structure and ground state.", "A real form can lie above another if it is made at high pressure or temperature. DFT can also misrank two forms, as r²SCAN puts rutile above anatase, and hcp Co above bcc.", "r²SCAN can give a metal moments that are too large, or that the real one lacks, and can choose the wrong order.", "r²SCAN's large moments on Mn made several metals' volumes over 5% too large in our tests."], "caution": "The crystal's structure or ground state is in some doubt; see the notes after the results.", "structure": {"cell": {"a": 6.094, "b": 3.678, "c": 7.05}, "sites": [["Mn", "4c", 0.0305, 0.25, 0.1786], ["Ni", "4c", 0.1429, 0.25, 0.56], ["Ge", "4c", 0.2595, 0.25, 0.874]], "relaxed_in": "r²SCAN", "starting_structure": "a calculated one from the Materials Project"}, "values": {"log_moment_slope_with_log_volume": 1.0, "hydrostatic_bulk_modulus_GPa": 114}, "ground_state": {"method": "r²SCAN", "program": "dft", "energy_above_hull_meV_per_atom": 14, "magnetic_order": "ferromagnetic"}, "notes_on_the_results": {"notes": ["With 2% less and more volume (steps of 0.02 in ln V), and the shape and atoms relaxed, in the same magnetic order, the pressure changes by +2.43 and −2.15 GPa, which is a bulk modulus of 114 GPa. Each 1% of volume changes a by 0.27%, b by 0.54% and c by 0.19%.", "The integral of the spin density's size, which is 1.36 μB per atom, changes by −1.98% when squeezed and by +2.00% when stretched, so d ln m/d ln V is 1.00. The net moment changes by −0.078 and +0.085 μB per formula unit.", "The remaining notes are on the crystal's structure and ground state.", "The crystal lies 14 meV per atom above another structure of this formula, one from our own calculations in space group P-62m."]}, "run_times": {"this_property": ["r²SCAN relaxation in a fixed cell, 8 runs (12 atoms, 540 k-points, spin-polarised): from 31 s (2 steps) to 55 s (4 steps) on 16 vCPUs (AMD EPYC), summing to 5.4 min."]}}